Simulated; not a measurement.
{"formula": "Cs2UTeI5", "space_group": "I4mm", "property": "effective masses", "method": {"name": "r²SCAN+U without spin–orbit coupling or phonons, as the bare bands' conductivity masses, averaged over each edge's carriers at 300 K", "program": "The DFT code and BoltzTraP2 26.3.1", "known_error": "We have no test on magnets or on bands as narrow as its electrons', whose masses depend strongly on the functional and the U, and whose real carriers often hop as small polarons."}, "notes": ["A carrier's mass is the harmonic mean over directions.", "The distance to the next band is the least at one k-point, among the states within 0.1 eV of the edge.", "Spin–orbit coupling splits a degenerate valence top, and can make the holes' density-of-states mass lighter.", "The moments are held in their order, which a real crystal may have lost at 300 K. Another order, even of nearly the same energy, can halve or double a heavy mass.", "These masses can depend strongly on the U, and with the same U two codes differed by a quarter in one of our tests. Real carriers in such a crystal may hop as small polarons, which are left out.", "In reality an actinide's 5f bands are much changed by spin–orbit coupling and by correlation, which are left out, so the figures for any edge that is made of them are only a rough guide.", "The remaining notes are on the crystal's structure and ground state.", "The ground state's moments on uranium are the spins alone, without the orbital moments that spin–orbit coupling brings. The real moments on uranium, and their order, may be quite different, or they may vanish.", "The ground state's band edges weren't searched for again with spin–orbit coupling, so its gap with that may be too wide. The ground state's two gaps alone don't show whether spin–orbit coupling has inverted the bands.", "In our tests on UO₂, CeO₂ and CeF₃, the gap in r²SCAN+U was about 1 to 3 eV too narrow (against the measured gaps in Chen and Kaltsoyannis, J. Phys. Chem. C 126, 11426, 2022; Lukens et al., Chemical Science, 2023; and Itoh et al., Journal of Luminescence, 2009).", "With spin–orbit coupling a gap in r²SCAN+U is usually too narrow, unless the bands are inverted, so it needn't be nearer the real one than the gap without.", "r²SCAN+U can choose the wrong magnetic order, or give one to a crystal that really has none."], "caution": "Some of these results are doubtful; see the notes after them.", "values": {"electron_mass_mₑ": 4.7, "electron_masses_by_direction_mₑ": {"in the ab plane": 3.5, "along c": 18}, "electron_density_of_states_mass_mₑ": 6.6, "effective_density_of_conduction_states_at_300_K_per_cm3": 4.2e+20, "distance_to_the_next_conduction_band_of_its_spin_eV": 0.0, "hole_mass_mₑ": 1.6, "hole_masses_by_direction_mₑ": {"in the ab plane": 2.3, "along c": 1.0}, "hole_density_of_states_mass_mₑ": 2.9, "effective_density_of_valence_states_at_300_K_per_cm3": 1.2e+20, "distance_to_the_next_valence_band_of_its_spin_eV": 0.0}, "structure": {"cell": {"a": 8.464, "c": 11.877}, "sites": [["Cs", "4b", 0, 0.5, 0], ["U", "2a", 0, 0, 0.242], ["Te", "2a", 0, 0, 0.0041], ["I", "2a", 0, 0, 0.495], ["I", "8c", 0.2509, 0.2509, 0.2497]], "relaxed_in": "r²SCAN+U (U = 1 eV on uranium)", "starting_structure": "a calculated one from the Alexandria database"}, "ground_state": {"method": "r²SCAN+U", "program": "dft", "energy_above_hull_meV_per_atom": 126, "magnetic_order": "antiferromagnetic"}, "notes_on_the_results": {"notes": ["Spin–orbit coupling, which is left out, takes much of r²SCAN+U's gap, so the real masses may be far from these, and even several times lighter.", "Two bands of one spin meet at the valence top, to within 5 meV.", "The gap of these bands, 0.62 eV, is well under HSE06's, 1.21, so their edges may be other states than the real ones, or have other shapes.", "The magnetic cell is twice as large as the crystal's primitive cell. That folds the bands, so the next band can be the same one, brought from another wavevector."]}, "run_times": {"this_property": ["r²SCAN+U single point with band energies, 5 runs (18 atoms, 64 k-points, spin-polarised): from 2.2 min (bands at 15 k-points) to 21 min (bands at 320 k-points) on 16 vCPUs (Intel Xeon), summing to 60 min.", "BoltzTraP2, band interpolation and Boltzmann transport (18 atoms, 14 bands, 292 irreducible k-points): 3 s on 4 vCPUs (Intel Xeon).", "Together these used 16 vCPU-hours."]}}